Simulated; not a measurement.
{"formula": "Bi2Fe4O9", "space_group": "Pbam", "property": "relaxed structure and ground state", "method": {"name": "r²SCAN+D3", "program": "dft", "in_general": "The crystal is relaxed with density functional theory in a plane-wave PAW code, using r²SCAN+D3, with spin. That is r²SCAN, a meta-GGA functional, with the D3(BJ) correction for dispersion forces. DFT starts from a learned potential's guess (PET-MAD or PET-OMat) where that lies near the starting structure, and from the starting structure too where the guess goes far. A few collinear magnetic orders are tried wherever a moment survives, and the relaxation keeps the starting symmetry unless such an order lowers it. All this is at 0 K, for perfectly ordered crystals, without zero-point energy, spin–orbit coupling or a Hubbard U. D3 adds an attraction between pairs of atoms, whose strength goes by their elements and their numbers of neighbours. It is used with Becke–Johnson damping and without its three-body term. D4 has one, but its pair terms differ too, since they depend on charges and have other fitted numbers. In the binding between layers, chains or molecules, that difference outweighed the triples in about half of 38 crystals that we compared. For some elements the pairs' strength can change abruptly with the number of neighbours, which put steps of up to 75 meV per atom in the energies of their measured crystals as we scaled the cells. Such steps turned up with Cr, Mn, Fe, Co, Ni, Ge, Mo, Tc, Ru, Pd, In, Sn, W, Re, Tl and Pb, though seldom with some of them.", "caveats": ["Spin–orbit coupling, which is left out, may narrow or close this gap. In our tests on 266 insulators with bismuth, pooled over methods from PBE and r²SCAN to hybrids and G₀W₀, it took 0.45 eV off the gap in the median, and up to 1.7."]}, "notes": ["The dispersion term of r²SCAN+D3 can change abruptly with an atom's number of neighbours. As we scaled measured crystals' cells, this put steps of up to 43 meV per atom in the energies of some with Fe. We didn't check this crystal or its elements' references for such a step. One could make its cell and energy wrong."], "caution": "Some of these results are doubtful; see the notes after them.", "values": {"volume_Å3_per_atom": 13.38, "density_g_per_cm3": 6.5, "formation_energy_eV_per_atom": -1.578, "band_gap_eV": 1.6, "least_direct_gap_eV": 1.62, "magnetic_order": "antiferromagnetic", "net_spin_moment_μB_per_formula_unit": 0.0, "largest_atomic_spin_moment_μB": 3.81}, "structure": {"cell": {"a": 7.958, "b": 8.421, "c": 5.988}, "sites": [["Bi", "4g", 0.1769, 0.3256, 0], ["Fe", "4e", 0, 0, 0.26], ["Fe", "4h", 0.1472, 0.6634, 0.5], ["O", "2d", 0, 0.5, 0.5], ["O", "4g", 0.1515, 0.069, 0], ["O", "4h", 0.1353, 0.0928, 0.5], ["O", "8i", 0.1297, 0.7939, 0.2418]], "relaxed_in": "r²SCAN+D3", "starting_structure": "a measured one from the Crystallography Open Database", "before_relaxation": {"space_group": "Pbam", "cell": {"a": 7.905, "b": 8.428, "c": 6.005}, "sites": [["Bi", "4g", 0.1761, 0.3285, 0], ["Fe", "4e", 0, 0, 0.257], ["Fe", "4h", 0.149, 0.666, 0.5], ["O", "2d", 0, 0.5, 0.5], ["O", "4g", 0.143, 0.085, 0], ["O", "4h", 0.137, 0.082, 0.5], ["O", "8i", 0.127, 0.802, 0.243]]}}, "measured": ["Measured at an unlisted temperature: a = 7.905 Å, b = 8.428 Å and c = 6.005 Å (Niizeki and Wachi, Zeitschrift für Kristallographie 127, 173, 1968; COD 9008148). The relaxed volume is 0.3% larger. In the measured cell, the relaxed fractional coordinates put every atom within 0.16 Å of its measured place."], "notes_on_the_results": {"notes": ["Relaxed Bi₂Fe₄O₉: space group Pbam, 30 atoms in the primitive cell, 13.38 Å³ per atom, 6.50 g/cm³", "Neighbours: Bi has 6 O (3 at 2.13 to 2.17, 1 at 2.46 and 2 at 3.01 Å) [4 more O at 3.59 to 3.62 Å]. Fe1 has 6 O (2 at 1.96, 2 at 2.02 and 2 at 2.05 Å) [FeO₆ octahedron, angles 81 to 97°]. Fe2 has 4 O (1 at 1.81, 1 at 1.83 and 2 at 1.90 Å) [FeO₄ tetrahedron, angles 105 to 113°]. O1 has 2 Fe at 1.81 Å (180° apart). O2 has 2 Fe at 2.05 Å and 2 Bi at 2.17 and 2.46 Å. O3 has 3 Fe (1 at 1.83 and 2 at 1.96 Å). O4 has 2 Fe at 1.90 and 2.02 Å and 2 Bi at 2.13 and 3.01 Å. The shortest Fe–Fe distance is 2.87 Å and Bi–Fe 3.35 Å.", "DFT ends in this structure both from the starting structure and from a learned potential's guess.", "Formation energy: −1.578 eV per atom, from rhombohedral Bi (space group R-3m), ferromagnetic bcc Fe (space group Im-3m) and O₂ molecules.", "D3's coefficients for Fe aren't steady in this crystal. As its lengths go from 85% to 102%, their change moves D3's energy by 18.0 meV per atom, by the program s-dftd3. In our tests of HSE06+D3, crystals in which it moved by over 8 meV per atom typically came out 2% larger in volume than in r²SCAN+rVV10, and others 3% smaller. So this cell and its energy may be false.", "Magnetism: antiferromagnetic, with no net moment. Spins are parallel out to 2.87 Å, and opposed in all of the Fe1–Fe1 pairs at 3.11 Å and in half of the Fe1–Fe2 pairs at 3.39 Å. The pairs that O bridges at over 140° are Fe–O–Fe at 3.61 Å (180°), all opposed. The moments within atomic spheres, whose radii are about 0.4 of each atom's shortest bond and so grow with it, are Fe1 ±3.81; Fe2 ±3.54 and ±3.49; O3 ±0.06; O4 ±0.20 and ±0.02 μB.", "This is the lowest state found from 46 collinear starts. On the structure relaxed from parallel spins, rougher runs with fewer k-points give the states these energies in meV per Fe, by the share of pairs that are opposed: this order (none of Fe1–Fe1 at 2.94 Å, all at 3.09 Å, half of Fe1–Fe2 at 3.36 Å and all of Fe2–Fe2 at 3.69 Å), −263; none of Fe1–Fe1 at 2.94 Å, all at 3.09 Å, all of Fe1–Fe2 at 3.36 Å and none of Fe2–Fe2 at 3.69 Å, −227; none of Fe1–Fe1 at 2.94 Å, none at 3.09 Å, all of Fe1–Fe2 at 3.36 Å and none of Fe2–Fe2 at 3.69 Å, −217; parallel, 0. With each relaxed and with the full k-points, this state lies 289 meV per Fe below parallel spins. The list leaves out further states, from −204 up.", "By our own fit to the orders' energies, the couplings compete. So a non-collinear order, which this search leaves out, may be lower.", "This order shifts atoms by up to 0.02 Å, which is averaged out in the structure above. Before that averaging, Fe1 has 6 O at 1.96 to 2.06 Å.", "Band gap (r²SCAN+D3): 1.60 eV, indirect. The least direct gap is 1.62 eV. That is in the zone of the magnetic cell, which is twice as large as the crystal's primitive cell and folds its bands. Spin–orbit coupling, which is left out, may narrow or close this gap. In our tests on 266 insulators with bismuth, pooled over methods from PBE and r²SCAN to hybrids and G₀W₀, it took 0.45 eV off the gap in the median, and up to 1.7."], "on_the_method": {"caveats": ["By our own fit to the orders' energies, the couplings compete. So a non-collinear order, which this search leaves out, may be lower.", "D3's coefficients for Fe aren't steady in this crystal. As its lengths go from 85% to 102%, their change moves D3's energy by 18.0 meV per atom, by the program s-dftd3. In our tests of HSE06+D3, crystals in which it moved by over 8 meV per atom typically came out 2% larger in volume than in r²SCAN+rVV10, and others 3% smaller. So this cell and its energy may be false.", "D3's coefficients change steeply with this crystal's size, which may have given it a false cell, energy, modulus or magnetic order."]}}, "run_times": {"this_calculation": ["The learned potential PET-OMat, first guess at the structure, which DFT may not use (30 atoms): 10 s on 4 vCPUs (AMD EPYC).", "r²SCAN+D3 single point, 4 runs (30 atoms): from 13 s (36 k-points, light settings) to 40 s (24 k-points, spin-polarised) on 4 vCPUs, summing to 1.9 min.", "r²SCAN+D3 single point, 50 runs (spin-polarised): from 8 s (30 atoms, 36 k-points, light settings) to 79 s (60 atoms, 75 k-points) on 16 vCPUs, summing to 18 min.", "r²SCAN+D3 relaxation, 6 runs (spin-polarised): from 15 s (30 atoms, 24 k-points, 6 steps) to 1.8 min (60 atoms, 24 k-points, 8 steps) on 16 vCPUs (AMD EPYC), summing to 4.5 min.", "r²SCAN+D3 single point with band energies, 2 runs (60 atoms, 75 k-points, spin-polarised): 1.8 min (bands at 18 k-points) and 2.5 min (bands at 40 k-points) on 16 vCPUs (AMD EPYC).", "s-dftd3, D3 dispersion energies at several volumes (30 atoms): 1 s on 4 vCPUs (AMD EPYC).", "Together these used 7.4 vCPU-hours."]}}